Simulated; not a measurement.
{"formula": "Mg6CrO8", "space_group": "Fm-3m", "property": "lattice thermal conductivity", "of": {"temperature_K": 300}, "method": {"name": "harmonic phonons by finite displacements in r²SCAN+U", "program": "Our DFT code for the forces and phonopy 4.13 for the interpolation, with our own scripts for the force constants and sums", "known_error": "In our tests of r²SCAN, 11 of 136 crystals with a measured structure had an imaginary mode, and in 7 crystals whose lowest mode was at 20i to 73i cm⁻¹, VASP's lay within 9 cm⁻¹ of it."}, "notes": ["Its magnetic state has less symmetry than its space group, as has any distortion that comes with it, which can split modes, and where it makes two kinds of one named point, the softer is listed.", "The remaining notes are on the crystal's structure and ground state.", "r²SCAN+U can choose the wrong magnetic order, or give one to a crystal that really has none."], "caution": "Some of these results are doubtful; see the notes after them.", "values": {"conductivity_W_per_m_K": null}, "structure": {"cell": {"a": 8.378}, "sites": [["Mg", "24d", 0, 0.25, 0.25], ["Cr", "4a", 0, 0, 0], ["O", "8c", 0.25, 0.25, 0.25], ["O", "24e", 0.2294, 0, 0]], "relaxed_in": "r²SCAN+U (U = 1 eV on Cr)", "starting_structure": "a calculated one from the Alexandria database"}, "ground_state": {"method": "r²SCAN+U", "program": "our DFT code", "energy_above_hull_meV_per_atom": 26, "magnetic_order": "ferromagnetic", "kind_of_order_is_decided_in_this_method": false}, "notes_on_the_results": {"notes": ["No conductivity was calculated, since the Boltzmann equation needs every phonon to be real.", "There are imaginary modes at 1 of the 4 wavevectors that were calculated. The lowest calculated mode is 142i cm⁻¹ at X. It has 60% of its kinetic energy on O and 40% on Mg. O moves furthest. So the crystal would distort at 0 K, unless zero-point motion prevents it. Heat can make such a structure stable, which harmonic phonons can't show.", "Its d or f orbitals are ordered, and how its modes split depends on which of their states the search found.", "The remaining notes are on the crystal's structure and ground state.", "The magnetic order is undecided, since the lowest states are too close to rank with confidence.", "The gap depends on the order: in r²SCAN+U and on the same k-points, another state, with opposed spins and no net moment, has a gap that is 0.12 eV wider.", "In our tests on oxides of tetravalent or pentavalent Cr, so narrow a gap in r²SCAN with a U was typically a quarter of HSE06's. So it may be several times too narrow, though the only one that we could set against measurement was too wide."]}, "run_times": {"this_property": ["Our DFT code, r²SCAN+U single point, 50 runs (spin-polarised): from 21 s (15 atoms, 8×8×8 k-mesh) to 5.0 min (30 atoms, 256 k-points) on 16 vCPUs, summing to 2.0 h.", "Our DFT code, PBEsol+U single point, 5 runs (15 atoms, spin-polarised): from 5 s (50 k-points, light settings) to 17 s (400 k-points) on 4 vCPUs (AMD EPYC), summing to 47 s.", "Our DFT code, PBEsol+U search for the lowest filling of the orbitals, 2 runs (15 atoms, 16 k-points, spin-polarised, light settings): 4 to 14 s each on 4 vCPUs (AMD EPYC).", "Our DFT code, PBEsol+U relaxation, 2 runs (15 atoms, spin-polarised): 8 s (5×5×5 k-mesh, 5 steps) and 11 s (7×7×7 k-mesh, 2 steps) on 16 vCPUs (AMD EPYC).", "Our DFT code, PBEsol+U single point with band energies (15 atoms, 7×7×7 k-mesh, bands at 104 k-points, spin-polarised): 12 s on 16 vCPUs (AMD EPYC).", "Our DFT code, PBEsol+U single point with band energies (15 atoms, 7×7×7 k-mesh, bands at 27 k-points, spin-polarised): 20 s on 4 vCPUs (AMD EPYC).", "Our DFT code, PBEsol+U DFPT permittivity and Born charges with their ground state (15 atoms, 196 k-points, further k-points of its own for the field's response, spin-polarised): 29 s on 16 vCPUs (AMD EPYC).", "phonopy, phonon spectrum and thermal properties from given force constants (15 atoms): 5 s on 4 vCPUs (AMD EPYC).", "phonopy, phonon density of states from given force constants (15 atoms): 3 s on 4 vCPUs (AMD EPYC).", "Together these used 32 vCPU-hours."]}}